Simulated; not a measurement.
{"formula": "HfZrAs2Se2", "space_group": "Imm2", "property": "Bader charges", "method": {"name": "r²SCAN, with Bader's analysis of the density", "program": "our DFT code", "known_error": "In our tests on over 100 crystals, our DFT code's and VASP's mean charges of an element differed by 0.01 e in the median, and by about 0.3 e at most, in perchlorates, where our DFT code's match a calculation with all the electrons."}, "notes": ["A Bader charge is not an oxidation state: in a salt it's usually smaller, and in an alloy it also counts how the atoms share the space.", "Our own script averages the atoms' charges, and gives any maximum of the density on a bond between two like atoms of a non-metal or metalloid to those atoms.", "Electrons between the atoms, as in an electride, count as an atom's unless the density has a maximum there.", "The values leave out spin–orbit coupling."], "structure": {"cell": {"a": 3.672, "b": 5.219, "c": 12.787}, "sites": [["Hf", "2a", 0, 0, 0], ["Zr", "2a", 0, 0, 0.2633], ["As", "4d", 0, 0.2377, 0.631], ["Se", "2b", 0, 0.5, 0.3442], ["Se", "2b", 0, 0.5, 0.9222]], "relaxed_in": "r²SCAN", "starting_structure": "a calculated one from the Open Quantum Materials Database"}, "values": {"mean_charges_e": {"Hf": 1.89, "Zr": 1.83, "As": -0.84, "Se": -1.02}, "mean_basin_volumes_Å3": {"Hf": 13.3, "Zr": 13.5, "As": 23.2, "Se": 24.6}}, "ground_state": {"method": "r²SCAN", "program": "our DFT code", "energy_above_hull_meV_per_atom": 23, "magnetic_order": "none"}, "run_times": {"this_property": ["Our DFT code, r²SCAN single point with Bader charges (6 atoms, 800 k-points): 47 s on 4 vCPUs (AMD EPYC)."]}}